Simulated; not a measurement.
{"formula": "CuPt2Te4", "space_group": "Cmmm", "property": "band gap", "method": {"name": "HSE06, without phonons or spin–orbit coupling, but for the values that name the coupling", "program": "dft", "known_error": "In our tests HSE06 closed several narrow gaps, of up to 0.3 eV, and an optical one of 0.75 eV. A zero can also be false where the real crystal has a lower symmetry."}, "notes": ["The calculation keeps the crystal's symmetry, so it could miss a gap that needs orbitals or charges to order, or atoms to pair.", "The remaining notes are on the crystal's structure and ground state.", "r²SCAN+rVV10 puts Cu's and Ag's filled d levels too high, so such a compound's gap is typically 0.6 to 1.1 eV too narrow, and can close."], "values": {"band_gap_eV": 0.0, "band_gap_with_spin_orbit_eV": 0.0}, "structure": {"cell": {"a": 7.675, "b": 11.576, "c": 7.805}, "sites": [["Cu", "4i", 0, 0.354, 0], ["Pt", "4f", 0.25, 0.25, 0.5], ["Pt", "4k", 0, 0, 0.2497], ["Te", "4g", 0.2454, 0, 0], ["Te", "4h", 0.2395, 0, 0.5], ["Te", "8n", 0, 0.2308, 0.2695]], "relaxed_in": "r²SCAN+rVV10", "starting_structure": "a guess, made by putting other elements into another crystal's structure, and relaxing or resizing it with learned potentials"}, "ground_state": {"method": "r²SCAN+rVV10", "program": "dft", "energy_above_hull_meV_per_atom": 56, "band_gap_eV": 0.0, "band_gap_with_spin_orbit_eV": 0.0, "magnetic_order": "none"}, "notes_on_the_results": {"notes": ["The valence and conduction bands overlap, by at least 0.21 eV.", "When HSE06 is made self-consistent with spin–orbit coupling, any gap is still under 0.05 eV."]}, "run_times": {"this_property": ["HSE06 single point with band energies (14 atoms, 48 k-points, bands at 10 k-points): 70 s on 16 vCPUs (Intel Xeon).", "HSE06 single point (14 atoms, 48 k-points): 66 s on 16 vCPUs (Intel Xeon).", "HSE06+SOC single point with band energies (14 atoms, 48 k-points, bands at 2 k-points): 9.4 min on 16 vCPUs (Intel Xeon).", "Together these used 3.1 vCPU-hours."]}}